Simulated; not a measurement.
{"formula": "La2Pt2Zn", "space_group": "P4/mbm", "property": "optical response and colour of a metal", "method": {"name": "r²SCAN", "program": "dft", "known_error": "In our tests on 21 metals, its reflectance near 633 nm missed the measured one by 4 percentage points in the median, but by 19 to 28 in copper, TiN and AuAl₂, and in an earlier test by 38 in VN."}, "notes": ["The spectrum is that of independent particles, without local fields or spin–orbit coupling. The free electrons' damping isn't calculated, but taken as 0.1 eV. The transitions between bands are smeared by 0.1 eV, and their lifetimes, which would smooth peaks and dips, are left out.", "A reflectance is a flat surface's at normal incidence, and the colour is that of its mirror reflection in daylight. They and ε are means over polarisations. The film is free-standing and has that mean ε, and the sunlight is AM1.5G. The sphere is far smaller than the wavelength, and a value for a range is a mean over photon energy. The dip is the lowest clear local minimum from 390 to 750 nm, and its place is only rough.", "r²SCAN misplaces the f levels of La, so the transitions from or to them are unreliable.", "The lowest plasmon is taken as the first energy at which ε₁ rises through zero with an ε₂ under 2, or under 5 if that zero is sharp. The strongest peak of energy loss can lie far higher. Over 8 eV ε₁ often grazes zero, so the plasmon can be many eV wide, and another zero could have counted. Its energy hasn't been tested against measurement."], "structure": {"cell": {"a": 7.737, "c": 3.98}, "sites": [["La", "4g", 0.1742, 0.6742, 0], ["Pt", "4h", 0.3677, 0.8677, 0.5], ["Zn", "2b", 0, 0, 0.5]], "relaxed_in": "r²SCAN", "starting_structure": "a calculated one from the Alexandria database"}, "values": {"unscreened_plasma_energy_of_free_electrons_eV": 3.94, "least_unscreened_plasma_energy_over_polarisations_eV": 3.87, "polarisation_of_plasmon_and_onset": "none, as they are those of the mean ε", "lowest_plasmon_eV": 11.66, "interband_onset_eV": null, "reflectance_percent": {"450 nm": 46, "550 nm": 45, "633 nm": 53, "650 nm": 54}, "permittivity_at_633_nm": {"ε1": -3.7, "ε2": 14}, "dip_in_reflectance": {"wavelength_nm": 500, "reflectance_percent": 41}, "interband_ε2": {"0.5 eV": 76, "0.75 eV": 42, "1 eV": 27, "1.25 eV": 19, "1.5 eV": 25, "2 eV": 13, "3 eV": 13, "5 eV": 7.5}, "plasmonic_quality_−ε1/ε2_at_633_nm": 0.26, "colour_CIELAB": {"L*": 74, "a*": 7, "b*": 1, "C*": 7}, "sunlight_absorbed_by_an_opaque_piece_percent": 43, "daylight_through_a_10_nm_film_percent": 35, "width_of_hyperbolic_range_eV": 0.0, "absorption_of_a_small_sphere_in_water_um2_per_um3": {"400 to 700 nm": 18, "700 to 1350 nm": 6.4}, "mean_interband_ε2_from_800_to_2500_nm": 34}, "ground_state": {"method": "r²SCAN", "program": "dft", "energy_above_hull_meV_per_atom": 85, "magnetic_order": "none"}, "notes_on_the_results": {"notes": ["The free electrons' plasma energy is 3.94 eV (3.9 across c and 4.1 along c). The mean ε₁ first rises through zero at 2.28 eV, but with an ε₂ of 11 that is too damped to count as a plasmon. The lowest zero that is sharp, or has little loss, is the plasmon at 11.66 eV.", "Up to 8 eV, the mean ε₂ of the transitions between bands has a local peak of 14 at 2.8 eV. It is already over 1 at 0.3 eV, the lowest energy that is looked at, so no onset is given. A clear window, in which it stays under 1 just above the plasmon, is looked for only where the plasmon lies under 5 eV.", "At 633 nm, by axis, ε is −5.6 + 16i across c and 0.09 + 9.8i along c. Depending on the polarisation, it reflects 58% across c and 42% along c, a contrast of 16 points.", "The absorption of a small sphere of it in water has no strong, clear peak between 0.5 and 5 eV, but rises to 68 μm² per μm³ by 5 eV. The sphere's plasmon needs ε₁ near −3.5 and a small ε₂.", "From 2.70 eV to 3.52 eV, ε₁ is negative for one polarisation and positive for another, and that is the widest of several such stretches. But to count as hyperbolic it has to be larger in size than ε₂ in both, and no such range is 0.05 eV wide. Within that stretch it comes nearest at 2.96 eV, where ε is −2.3 + 13i across c and 7.4 + 14i along c.", "The remaining notes are on the crystal's structure and ground state.", "Another structure of this formula, one built by analogy in space group Immm, lies 6 meV per atom below the crystal."]}, "run_times": {"this_property": ["r²SCAN single point with independent-particle optics (10 atoms, 252 k-points, 63-point k-mesh for the optics, 207 bands, k·p interpolation between the k-points): 2.7 min on 4 vCPUs (AMD EPYC)."]}}